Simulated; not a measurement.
{"formula": "GeO2", "space_group": "P3_121", "property": "a structure, formation energy and energy above competing phases from up to four learned potentials", "method": {"name": "a look by learned potentials, starting from the crystal as relaxed in r²SCAN", "program": "UPET 0.3.1; MACE 0.3.16; ASE 3.30", "run_in": "the learned potential PET-MAD", "as_run": ["Learned potentials relaxed the crystal again, with its symmetry kept, so the structure and all values here come from their relaxations and not from DFT's. They give no moments and no gap. This is PET-MAD's structure."], "in_general": "Up to four learned potentials, and not DFT, relax the crystal, its elements and its likeliest competing phases: PET-MAD 1.6 and PET-OMATPES, which learned r²SCAN, and PET-OMat and MACE-MPA-0, which learned PBE. The first that suits it gives the values. None has dispersion or tells magnetic orders apart. For nine in ten dense, nonmagnetic crystals, volume was within 1% of r²SCAN's, and energy above competing phases within 25 meV per atom. ASE relaxes each structure, and our own scripts compare their energies. A gas is taken as a solid, with a fixed correction to r²SCAN's gas in the potentials that learned that functional."}, "notes": ["potential | learned from | space group | volume (Å³ per atom) | formation energy (eV per atom) | height above the lowest mixture (meV per atom) | height above the formula's lowest other listed structure (meV per atom)", "Fixed settings of the potentials' relaxations of a crystal and its competing phases, unless a run says otherwise: BFGS moves the atoms and the cell together, in steps of up to 0.15 Å, until the forces are under 0.003 eV/Å or ten energies in a row lie within 0.04 meV per atom. It stops after 300 steps, or fewer in a cell of over 20 atoms, and has then settled only if its energy moved by under 2 meV per atom in the last fifth of those steps."], "values": {"volume_in_a_learned_potential_at_its_own_relaxed_structure_in_Å³_per_atom": 13.68, "formation_energy_in_a_learned_potential_at_its_own_relaxed_structures_in_eV_per_atom": -1.758, "energy_above_competing_phases_in_a_learned_potential_at_its_own_relaxed_structures_in_meV_per_atom": 60}, "structure": {"cell": {"a": 4.988, "c": 5.676}, "sites": [["Ge", "3a", 0.4511, 0, "1/3"], ["O", "6c", 0.093, 0.6969, 0.4233]], "relaxed_in": "r²SCAN", "starting_structure": "a measured one from the Crystallography Open Database"}, "notes_on_the_results": {"notes": ["Learned potentials relaxed the crystal again, with its symmetry kept, so the structure and all values here come from their relaxations and not from DFT's. They give no moments and no gap. This is PET-MAD's structure.", "Relaxed GeO₂: space group P3_121, 9 atoms in the primitive cell, 13.68 Å³ per atom, 4.23 g/cm³", "{\"group\": \"P3_121\", \"cell\": {\"a\": 5.001, \"c\": 5.685}, \"sites\": [[\"Ge\", \"3a\", 0.4523, 0, \"1/3\"], [\"O\", \"6c\", 0.095, 0.6978, 0.4236]]}", "Neighbours: Ge has 4 O (2 at 1.74 and 2 at 1.75 Å) [GeO₄ tetrahedron, angles 106 to 113°]. O has 2 Ge at 1.74 and 1.75 Å (130° apart). The shortest Ge–Ge distance is 3.16 Å.", "PET-MAD | r²SCAN | P3_121 | 13.68 | −1.758 | −427 | 60", "PET-OMATPES | r²SCAN | P3_121 | 13.54 | −1.731 | −398 | 84", "PET-OMat | PBE | P3_121 | 14.39 | −1.607 | −361 | −1", "MACE-MPA-0 | PBE | P3_121 | 14.37 | −1.554 | −347 | −7", "Each potential's energies are on its own scale. It relaxed the elements too, and the listed phases that were likeliest to compete: 2 compounds of other formulas and 3 other structures of this formula. In PET-MAD the energy above these competing phases is 60 meV per atom, which is the height above the lowest other listed structure.", "In each potential, the lowest mixture is 70% Ge₇O₁₆ (from the Materials Project, space group P-43m) and 30% Ge₂O₃ (from OQMD, space group R-3), by atoms. In each potential, the formula's lowest other listed structure is GeO₂ (from the Materials Project, space group P4_2/mnm).", "Relaxing the crystal took 12 steps in PET-MAD, 16 steps in PET-OMATPES (from PET-MAD's result), 19 steps in PET-OMat and 18 steps in MACE-MPA-0."]}, "run_times": {"this_calculation": ["The learned potentials MACE-MPA-0, PET-MAD, PET-OMat and PET-OMATPES, relaxation in each, 9 runs: from 20 s (9 atoms) to 50 s (36 atoms) on 4 vCPUs (AMD EPYC), summing to 5.3 min."]}}